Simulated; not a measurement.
{"film": "amorphous In–Ga–Sn oxide (In:Ga:Sn = 1:1:1)", "defect": "an oxygen vacancy", "series": "Oxygen vacancies in amorphous In–Ga–Sn oxide (In:Ga:Sn = 1:1:1), from site to site", "method": "Plane-wave PAW DFT in our DFT code, at the one k-point (¼, ¼, ¼) and at the film's own fixed lattice. r²SCAN found the structures, with the middle of a smooth cutoff at 330 eV in the searches and then at 540 eV. HSE06, DD-PBE0 and HISS are single points at those structures, at 510 eV. DD-PBE0 has 1/ε∞ = 0.269 of exact exchange, by the film's calculated ε∞, and HISS is a double range-separated hybrid. An even number of electrons was relaxed without spin, and then tested for a lower magnetic state in r²SCAN, but in the hybrids only at saddles with a narrow gap. \"HSE06, relaxed\" is no single point, but has each structure converged again in HSE06. At each charge DFT relaxed starting structures about the site, and for a full shell that stayed there a learned potential proposed more. The lowest form at the site was taken, which needn't be the lowest in the cell. Where hops were searched, it then settled, step by step, into any lower minimum that it reaches with its electrons kept, either over less than 0.2 eV or, if that minimum is no hop away, by a way no higher than its lowest hop. Values are for the settled form unless they say otherwise. A vacancy lies at that O site of the perfect film which is left over when all O are matched to those by the least movement, so it can move while trapped electrons stay on some of the same metals. An ionised one often settles at another site, and its main level then includes that move. Annealing, which wasn't done, would let an ionised one find lower sites and the glass close up further about it, and so raise its levels. Where no other start held two electrons, some moved metals or an O by 1 to 3 Å to make room for them, and how fast such a form arises is unknown. A formation energy has the Fermi level at the conduction edge, counts O from ½O₂ and H from ½H₂ at rest, and has Kumagai and Oba's correction for a charge's images. A level (q/q′) is the Fermi level at which those charges tie. Levels are counted from the same method's conduction edge in the perfect cell, with its atoms at rest, so a negative one is in the gap and a positive one in the band. That edge is at Γ, from a 2×2×2 mesh. Electrons that spread over more than a quarter of the atoms are the band's, and give no value. Atoms' shares and charges, lengths and harmonic wavenumbers are r²SCAN's. A free energy adds the ideal gas and three modes for each atom that comes or goes, and no other change in the film's vibrations or edges. To see whether the glass itself had relaxed, each full shell's form was undone, with any missing O put back in the best of up to 25 holes. A form one hop away wasn't, and may include such a gain. It's the end of one of the lowest few hops, and others may end lower. A metal counts as bonded to O and to H within 2.65 and 2.45 Å for In, 2.35 and 2.2 Å for Ga and 2.6 and 2.35 Å for Sn. A bond to O is broken or made if it passes that by 0.15 Å on both sides. Coordinates are in Å from the O, the vacant site, the H or the middle of two H.", "film's_making": "The film is modelled by 6 cubic and periodic cells of 152 atoms, with no surface and no hydrogen of their own. They're fully oxidised (In at +3, Ga at +3, Sn at +4), so no cation dopes them, and they have no carriers. A learned potential cooled each from a melt, at 30 K/ps from 1,900 to 700 K, at no pressure. Its cations began mixed at random, and cells so small can't show whether they would separate. r²SCAN relaxed the cells to zero pressure, though a cube keeps a shear stress, mostly of 1 to 2 GPa, and aged them: it put a vacancy (neutral, and +2) or a proton at each O, or a hydride beside each metal atom, relaxed, undid that and relaxed again, and kept forms that were over 0.04 eV lower with no O–O or metal–metal bond. A wider search can still find lower ones. A sputtered or ALD film isn't made so, and its structure may differ.", "known_errors": "A random sample of defects was repeated, across some tens of amorphous oxides of In or Sn with various other cations. At the same structures, 34 r²SCAN levels differed in VASP by 0.03 eV, and 70 formation energies by 0.05 (root mean squares; 2 and 4% of the gap). From each method's conduction edge, 136 levels lay on average 0.53 eV higher in r²SCAN than in the RPA with G₀W₀'s edge, and 0.38 higher in HSE06 (20 and 14% of G₀W₀'s gap). DD-PBE0's and HISS's differed from the RPA's by 2 and 4% of it (root mean squares), though their gaps are 19 and 23% wider. None of those was a one-electron level, or that of a hydroxyl's own search. The following tests are of the same methods in amorphous In–Ga–Zn oxides, and not in this film. At 34 sites r²SCAN's search was repeated with twice the effort and another seed. Of their 60 forms, 49 kept their energy within 0.05 eV. Seven came out lower, by up to 0.4 eV (about 30% of r²SCAN's gap), and four higher, by up to 0.75. Forms in five compositions were relaxed again in cells eight times as large, in r²SCAN at the lower cutoff and with no new search. Some bare vacancies then gave their electrons to the band, and fell by 0.4 to 1.5 eV (30% of r²SCAN's gap or more), so the small cell can hold forms that a film wouldn't. They were all three neutral ones whose filled level lay within 0.3 eV of the conduction edge, three of 13 from there to 0.7, and seven of nine at +1 within 0.6, but none of 13 deeper forms. With electrons kept at the defect, 39 levels moved by 0.05 eV (root mean square; 4% of that gap), and 81 formation energies by 0.06, but 20 others, in which more than five atoms move over 0.5 Å, by 0.18 (15%). Where the ionised vacancy barely stays at its site, how far it settles depends on the search. ", "lab_check": "Nothing that this method gives for defects in this film has been checked against measurements. Against six measured amorphous oxides with Sn or Mg, HSE06's gaps were on average 31% too narrow, and HISS's and DD-PBE0's 12 and 15% off (root mean squares). What follows is of the same method in oxides of In, Ga and Zn alone. We found no measured thermodynamic level or formation energy of this defect in an amorphous film, so those and their trends with composition are unchecked. In crystalline ZnO, each method makes the vacancy deep, with no stable +1 charge, as is observed. Its filled level's depth there was 32% (1.0 eV) less than its absorption peak's energy in HSE06, which misses our bar of 0.8 eV, and 9 to 11% less in DD-PBE0 and HISS. With no bar set, 53 neutral vacancies' filled levels in amorphous InGaZnO₄ were compared with the mean optical depths of states in two sorts of transistor, which were put down to vacancies only by comparison with DFT. On average HSE06's were 17 and 31% too shallow, DD-PBE0's 36 and 13% too deep, and HISS's within 15%. HSE06's gap of amorphous InGaZnO₄ is 21% under measured ones, and DD-PBE0's and HISS's are 8 to 9% over.", "cell": {"atoms": "In19 Ga19 Sn19 O95", "side_Å": 12.46, "film's_density_g/cm³": 6.24}, "site": "cell 1, site 131 (InGa2), an O that was chosen at random, apart from its cell's others", "that_O_in_the_perfect_film": {"its_metals_(and_how_many_O_each_has)": "Ga at 1.87 Å (5 O), Ga at 1.90 Å (4 O), In at 2.13 Å (5 O)", "Bader_charge_e": -1.31, "electron's_potential_energy_over_the_mean_at_O_eV": 0.07, "atoms_within_3.5_Å_xyz": "O 0.00 0.00 0.00; Ga 1.28 0.52 -1.27; Ga -0.52 0.57 1.74; In -1.95 -0.74 -0.43; O -2.29 0.62 1.27; O 1.32 2.40 -0.79; O -0.19 -1.01 2.78; O 1.91 -1.48 -1.89; O -1.81 -2.46 0.82; O 0.09 2.26 2.25; O 0.84 0.47 -3.07; O -1.31 -2.40 -1.72; O 2.55 1.30 1.71; O 3.16 0.71 -0.90"}, "cell's_gap_eV": {"r²SCAN": 1.61, "HSE06": 2.61, "DD-PBE0": 3.49, "HISS": 3.57, "HSE06, relaxed": 2.64}, "calculated_static_permittivity_in_the_correction": 13.7, "charges": [{"charge": "+2", "starting_structures": "28, of which 4 went to another place or bonding", "film's_change": {"furthest_move": "In by 1.28 Å", "move_over_0.5_Å": "1 In, 3 O and 2 Ga", "bonds_broken": "2 In–O, 1 Ga–O and 1 Sn–O", "bonds_made": "3 In–O, 1 Ga–O and 1 Sn–O"}, "atoms_within_3.5_Å_xyz": "Ga 1.66 0.66 -1.71; O 1.28 2.25 -0.87; Ga -0.96 0.75 2.48; O -0.11 -0.96 2.66; O 1.85 -1.29 -1.79; O -2.40 0.80 1.41; O -1.60 -2.39 0.56; O 2.41 1.30 1.55; In -3.02 -0.87 0.31; O 0.00 2.33 2.41; Ga -0.51 -2.70 1.99; O 3.10 -1.48 0.68", "formation_energy_eV": {"r²SCAN": 2.78, "HSE06": 2.9, "DD-PBE0": 3.67, "HISS": 3.89, "HSE06, relaxed": 3.09}, "of_which_the_images'_correction_in_r²SCAN_eV": 0.39, "a_lower_form_one_hop_away": {"hop": "the vacancy moves", "barrier_in_r²SCAN_eV": 0.42, "formation_energy_eV": {"r²SCAN": 2.45, "HSE06": 2.56, "DD-PBE0": 3.35, "HISS": 3.61, "HSE06, relaxed": 2.7}}}, {"charge": "+1", "starting_structures": "5, of which 3 gave electrons to the conduction band", "trapped_electrons": {"of_the_highest_filled_level": "In with 4 O has 30% (and gains 0.41 e), Ga with 4 O has 15% (and gains 0.23 e)", "closest_of_those_metals": "In–Ga at 3.46 Å, against 3.56 in the perfect film"}, "film's_change": {"furthest_move": "Ga by 1.48 Å", "move_over_0.5_Å": "1 Ga and 1 O", "bonds_broken": "1 Ga–O", "bonds_made": "1 In–O and 3 Ga–O"}, "trapped_electrons'_Kohn–Sham_level_eV": {"r²SCAN": -0.46, "HSE06": -0.9, "DD-PBE0": -1.7, "HISS": -1.44, "HSE06, relaxed": -0.89}, "formation_energy_eV": {"r²SCAN": 3.83, "HSE06": 3.91, "DD-PBE0": 4.32, "HISS": 4.68, "HSE06, relaxed": 4.03}, "of_which_the_images'_correction_in_r²SCAN_eV": 0.09}, {"charge": "0", "starting_structures": "28, of which 5 gave electrons to the conduction band", "trapped_electrons": {"of_the_highest_filled_level": "Ga with 3 O has 22% (and gains 0.63 e), In with 4 O has 21% (and gains 0.58 e)", "closest_of_those_metals": "Ga–In at 2.76 Å, against 3.56 in the perfect film"}, "film's_change": {"furthest_move": "Ga by 1.47 Å", "move_over_0.5_Å": "1 Ga, 1 In and 1 O", "bonds_broken": "1 In–O and 2 Ga–O", "bonds_made": "1 In–O and 3 Ga–O"}, "atoms_within_3.5_Å_xyz": "In -1.35 -0.57 -0.46; Ga 1.07 0.51 -1.22; O -2.21 0.64 1.24; O 1.21 2.38 -0.75; O -1.71 -2.36 0.77; O 3.00 0.65 -0.91; O 0.97 0.43 -3.08; Ga -1.36 1.41 2.63; O -1.27 -2.47 -1.76; O 2.52 1.30 1.71; O 0.09 2.44 2.27; O 2.08 -1.76 -2.06; O -0.64 -1.25 3.12; O 3.05 -1.54 0.62; O -3.09 0.23 -1.60", "trapped_electrons'_Kohn–Sham_level_eV": {"r²SCAN": -0.93, "HSE06": -1.54, "DD-PBE0": -2.36, "HISS": -2.15, "HSE06, relaxed": -1.59}, "formation_energy_eV": {"r²SCAN": 3.55, "HSE06": 3.42, "DD-PBE0": 3.45, "HISS": 3.81, "HSE06, relaxed": 3.5}, "a_lower_form_one_hop_away": {"hop": "the vacancy moves", "barrier_in_r²SCAN_eV": 1.19, "formation_energy_eV": {"r²SCAN": 2.53, "HSE06": 2.42, "DD-PBE0": 2.48, "HISS": 2.92, "HSE06, relaxed": 2.47}}}], "level_(+2/0)_from_the_conduction_edge_eV": {"r²SCAN": 0.38, "HSE06": 0.26, "DD-PBE0": -0.11, "HISS": -0.04, "HSE06, relaxed": 0.2}, "that_level_with_the_lower_forms_one_hop_away_eV": {"r²SCAN": 0.04, "HSE06": -0.07, "DD-PBE0": -0.44, "HISS": -0.34, "HSE06, relaxed": -0.11}, "stable_charge_at_the_conduction_edge,_before_any_hop": {"r²SCAN": "+2", "HSE06": "+2", "DD-PBE0": "0", "HISS": "0", "HSE06, relaxed": "+2"}, "those_methods_agree_on_it": false, "levels_with_every_charge_at_the_chosen_site_eV": {"(+2/+1)": {"r²SCAN": 1.05, "HSE06": 1.01, "DD-PBE0": 0.66, "HISS": 0.79, "HSE06, relaxed": 0.93}, "(+1/0)": {"r²SCAN": -0.29, "HSE06": -0.49, "DD-PBE0": -0.87, "HISS": -0.87, "HSE06, relaxed": -0.53}}, "correlation_energy_U_there,_the_second_electron's_level_less_the_first's_eV": {"r²SCAN": -1.34, "HSE06": -1.5, "DD-PBE0": -1.53, "HISS": -1.66, "HSE06, relaxed": -1.46}, "notes": ["At charge +1, in r²SCAN, the highest filled level lies over the conduction edge or within 0.6 eV of it, so in a larger cell the band may take its electrons.", "In HSE06 and relaxed HSE06, the other charge is the stable one after that hop.", "HSE06's relaxation of the perfect film moved an atom by 0.5 Å, so its formation energies may include a change of the film's own."], "note_on_the_runs": "A run of rough relaxations has up to four, with the time of all and the steps of the longest.", "run_times": ["rough r²SCAN relaxations of a search, in our DFT code, 43 runs (151 to 152 atoms): 56 to 2,351 s each on 4 vCPUs (AMD EPYC, AMD EPYC 9755, Intel Xeon).", "relaxations with a learned potential, and not DFT, 2 runs (151 atoms): 7 s each on one shared H100.", "r²SCAN relaxation and single point, in our DFT code, 5 runs (151 to 152 atoms): 189 to 315 s each on 8 vCPUs (AMD EPYC, AMD EPYC 9755).", "single points in HSE06, DD-PBE0, HISS, with the search for lower states, in our DFT code, 4 runs (151 to 152 atoms): 35 to 87 s each on one H100.", "HSE06 relaxation and single point, in our DFT code, 4 runs (151 to 152 atoms): 28 to 40 s each on one H100.", "the molecule O₂ in each method, in our DFT code (2 atoms): 188 s on 8 vCPUs (Intel Xeon).", "r²SCAN force constants by finite differences, in our DFT code (152 atoms): 229 s on 8 vCPUs (AMD EPYC 9755).", "single points in r²SCAN, HSE06, DD-PBE0, HISS, with the search for lower states, in our DFT code (152 atoms): 102 s on one H100.", "single points in HSE06, with the search for lower states, in our DFT code (152 atoms): 38 s on one H100."]}